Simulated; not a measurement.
{"formula": "CaYAg", "space_group": "I4mm", "property": "magnetic moments under pressure", "method": {"name": "r²SCAN, from cells of slightly less and more volume with the shape and atoms relaxed, at 0 K", "program": "dft", "known_error": "In our tests of r²SCAN on three strongly magnetic metals, the net moment's fall with pressure was within 12% of the measured one in two of them, but three times too small in YFe₂, and in 29 crystals whose d ln m/d ln V was 1 or more, another meta-GGA found no magnetic order in half, and typically differed by a factor of two in the rest."}, "caution": "Some of these results are doubtful; see the notes after them.", "structure": {"cell": {"a": 3.65, "c": 13.143}, "sites": [["Ca", "2a", 0, 0, 0], ["Y", "2a", 0, 0, 0.2733], ["Ag", "2a", 0, 0, 0.6496]], "relaxed_in": "r²SCAN", "starting_structure": "a calculated one from the Alexandria database"}, "values": {"log_moment_slope_with_log_volume": null, "hydrostatic_bulk_modulus_GPa": 32.4}, "ground_state": {"method": "r²SCAN", "program": "dft", "energy_above_hull_meV_per_atom": 73, "magnetic_order": "ferromagnetic", "kind_of_order_is_decided_in_this_method": false}, "notes_on_the_results": {"notes": ["With 2% less and more volume (steps of 0.02 in ln V), and the shape and atoms relaxed, in the same magnetic order, the pressure changes by +0.58 and −0.71 GPa, which is a bulk modulus of 32.4 GPa. Each 1% of volume changes a by 0.28% and c by 0.45%.", "The moments are lost when squeezed, so no slope is given. From the squeezed cell to the stretched one, the integral of the spin density's size is 0.000, 0.143 and 0.158 μB per atom.", "Its elastic constants didn't settle whether the structure is mechanically stable, and these results are for it with its symmetry kept.", "The remaining notes are on the crystal's structure and ground state.", "The magnetic order is undecided, since the lowest states are too close to rank with confidence. DFT often gives a metal weak moments that the real one lacks, so this one's may not be real."]}, "run_times": {"this_property": ["r²SCAN relaxation in a fixed cell, 9 runs (3 atoms, 2,700 k-points, spin-polarised): from 20 s (3 steps) to 61 s (4 steps) on 16 vCPUs, summing to 5.6 min."]}}